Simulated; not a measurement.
{"formula": "Gd3CCl3", "space_group": "I4_132", "property": "plasma frequency and Fermi velocity", "method": {"name": "r²SCAN", "program": "The DFT code and BoltzTraP2 26.3.1", "known_error": "In our tests on 28 metals, its plasma frequencies missed the measured ones by 13% in the median and were mostly too high, most of all in the magnets Fe and FeSn, at 1.7 and 2.6 times the measured."}, "notes": ["BoltzTraP2 interpolated the bands from 288 irreducible k-points. The sums over the Fermi surface are at 300 K, without spin–orbit coupling, averaged over magnetic domains. The plasma frequency is Drude's, unscreened. All electrons are taken to have one mean free path λ, which isn't calculated. Correlations that make electrons heavier are left out.", "These are the figures of the magnetic order that is given, and can change much with that order.", "The remaining notes are on the crystal's structure and ground state.", "Without a U, r²SCAN can turn an insulating oxide or halide with moments into a metal.", "r²SCAN can choose the wrong magnetic order in a metal."], "caution": "The crystal's structure or ground state is in some doubt; see the notes after the results.", "values": {"plasma_frequency_eV": 1.51, "rms_fermi_velocity_1e5_m_per_s": 2.8, "resistivity_times_mean_free_path_1e-16_ohm_m2": 68.5, "spin_polarisation_of_current_percent": 50}, "structure": {"cell": {"a": 10.79}, "sites": [["Gd", "24g", 0.125, 0.1073, 0.3573], ["C", "8a", 0.125, 0.125, 0.125], ["Cl", "24h", 0.125, 0.3823, 0.8677]], "relaxed_in": "r²SCAN", "starting_structure": "a measured one from the Crystallography Open Database"}, "ground_state": {"method": "r²SCAN", "program": "dft", "energy_above_hull_meV_per_atom": 0, "magnetic_order": "ferrimagnetic"}, "notes_on_the_results": {"notes": ["The mean plasma frequency is 1.30 eV for the majority spin and 0.75 eV for the minority spin, which add in squares. In these sums the two spins have 0.18 and 0.07 states per eV and atom, with root-mean-square velocities of 2.85 and 2.67 × 10⁵ m/s. With one relaxation time, the current's spin polarisation is 50%, in favour of the majority spin.", "The remaining notes are on the crystal's structure and ground state.", "Learned potentials relaxed some other structures of this formula and put them higher, and DFT didn't calculate them, so one may still be lower.", "Its opposed Gd moments are equal, as in an antiferromagnet, and it counts as ferrimagnetic only because the cell that was calculated lacks the symmetry that relates their sites in the structure that is given.", "In its magnetic order, a distortion shifts atoms by up to 0.03 Å, which is averaged out in the structure that is given."]}, "run_times": {"this_property": ["r²SCAN single point with band energies, 7 runs (28 atoms, 175 k-points, spin-polarised): from 99 s (bands at 19 k-points) to 12 min (bands at 320 k-points) on 16 vCPUs (AMD EPYC), summing to 49 min.", "BoltzTraP2, band interpolation and Boltzmann transport, 4 runs (28 atoms, 12 bands): from 3 s (19 irreducible k-points) to 4 s (288 irreducible k-points) on 4 vCPUs (AMD EPYC), summing to 13 s.", "Together these used 13 vCPU-hours."]}}